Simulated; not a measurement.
{"formula": "Mg2Rh5SiP2", "space_group": "P4/mbm", "property": "orbital make-up of the electronic states", "method": {"name": "r²SCAN, with Löwdin's projections of the states", "program": "our DFT code", "known_error": "In our tests on 61 crystals, our DFT code and VASP agreed within 0.05 eV on a centre and 1 point on a share nine times in ten, but another choice of orbitals often changes a share by 10 to 60% of itself, and typically moves a centre by 0.1 eV, or by 0.3 for an early metal's d and 0.7 for a metal's p."}, "notes": ["Our DFT code projects the states on free atoms' orbitals, made orthogonal by Löwdin's method, and our own script averages over energy, so counts and shares are approximate.", "A shell's centre is the mean energy of the middle 80% of its filled states, over all its element's atoms, and its marks are the means around their 10% and 90% points. Its count includes its share of the bonds, so a formally empty shell has one too.", "Energies are from the Fermi level, and states are counted down to −12 eV, or −17 for Si 3p and P 3p. A shell may have gaps between its marks, so its centre is a mean and needn't be a level. Weight in a distant band can pull a mark far out, and the centre too.", "Densities of states are of both spins, and are converged to about 5%, except beside narrow peaks and in dips. Those at the Fermi level are averaged over about 0.1 eV, so beside a steep edge they take in its tail.", "The rest of the states lies in shells that aren't named, such as most elements' outer s, or in no orbital, as between the atoms. Most metals' empty p shells aren't projected on, so their neighbours' counts and shares take in part of that weight."], "values": {"filled_shells": {"Rh 4d": {"electrons_per_atom": 8.4, "centre_eV": -3.36, "lower_mark_eV": -6.1, "upper_mark_eV": -1.4}, "Si 3p": {"electrons_per_atom": 2.9, "centre_eV": -4.18, "lower_mark_eV": -6.7, "upper_mark_eV": -1.1}, "P 3p": {"electrons_per_atom": 3.6, "centre_eV": -6.15, "lower_mark_eV": -7.8, "upper_mark_eV": -2.1}}, "states_at_the_fermi_level_per_eV_per_atom": 0.3, "mean_states_per_eV_per_atom_in_ranges_from_the_fermi_level": {"−1.5 to 0 eV": 0.41, "−0.3 to 0 eV": 0.29, "0 to 0.3 eV": 0.39, "0 to 1.5 eV": 0.44}, "shares_at_the_fermi_level_percent": {"Rh 4d": 56, "P 3p": 14, "Si 3p": 8, "the rest": 21}, "states_at_the_fermi_level_per_eV_per_atom_of_its_element": {"Rh 4d": 0.34, "Si 3p": 0.26, "P 3p": 0.22}}, "structure": {"cell": {"a": 9.186, "c": 3.348}, "sites": [["Mg", "4g", 0.1712, 0.6712, 0], ["Rh", "2c", 0, 0.5, 0.5], ["Rh", "8j", 0.0734, 0.2045, 0.5], ["Si", "2a", 0, 0, 0], ["P", "4g", 0.3705, 0.8705, 0]], "relaxed_in": "r²SCAN", "starting_structure": "a calculated one from the Alexandria database"}, "ground_state": {"method": "r²SCAN", "program": "our DFT code", "energy_above_hull_meV_per_atom": 94, "magnetic_order": "none"}, "notes_on_the_results": {"notes": ["Within 1.5 eV of the Fermi level the density of states, per eV and atom and averaged over about 0.1 eV, is highest (0.93) at the lower end of that range. Within 1.5 eV of the Fermi level it is lowest (0.27) at −0.85 eV."]}, "run_times": {"this_property": ["Our DFT code, r²SCAN single point with density of states (20 atoms, 176 k-points, 980-point k-mesh for the density of states): 52 s on 16 vCPUs (Intel Xeon)."]}}